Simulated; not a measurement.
{"title": "On amorphous AlF₃, SiHCl(CH₃)₂ hands one Cl to one Al atom, and leaves with one of the surface's halogen atoms", "sort": "barrier of a ligand exchange", "process": "A model of a step in thermal atomic layer etching. Materials and reagents are varied systematically, so this pair needn't be a known or workable etch.", "equation": "F* + SiHCl(CH₃)₂ → Cl* + SiHF(CH₃)₂", "notation": "A star marks what is bound to the surface. Each gas is the one written molecule, though some would condense or form dimers, as those of Al and Ga do strongly.", "surface": "amorphous AlF₃. The reacting atom is one of the top Al atoms, chosen for its low coordination. It starts with 5 F as neighbours, of which 1 F is terminal. Only paths that hand the ligand to that atom were searched.", "series": [{"series": "On fluorides and fluorinated surfaces, SiHCl(CH₃)₂ hands one Cl to a metal atom, and leaves with one of the surface's halogen atoms", "what_changes": "the surface", "here": "amorphous AlF₃"}, {"series": "On surfaces of AlF₃, SiHCl(CH₃)₂ hands one Cl to a metal atom, and leaves with one of the surface's halogen atoms", "what_changes": "the face or the site", "here": "amorphous AlF₃"}, {"series": "On amorphous AlF₃, a reagent hands one Cl to one Al atom, and leaves with one of the surface's halogen atoms", "what_changes": "the reagent", "here": "SiHCl(CH₃)₂"}, {"series": "On amorphous AlF₃, a compound of Si hands one Cl to one Al atom, and leaves with one of the surface's halogen atoms", "what_changes": "the ligands that stay", "here": "SiHCl(CH₃)₂"}], "method": {"slab": "The slab is the lowest of 16 melts that were quenched within about 25 ps by the learned potential PET-MAD with D3(BJ). Both its sides were relaxed in r²SCAN+rVV10 before its lowest atoms were held. For this record DFT relaxed all but the 46 held atoms of the slab's 104 (Al₂₆F₇₈), in a periodic cell of 11.80 by 11.80 Å at 90° (1.39 nm²) that is 27.5 Å high.", "dft": "Plane-wave PAW DFT, with a cutoff of 570 eV (around which the plane waves fade out), the Γ point alone, Gaussian smearing of 0.02 eV and a dipole correction. Each gas is one molecule in a box, at the same cutoff. Structures were converged on r²SCAN+rVV10's own forces, to 0.03 eV/Å unless a doubt says otherwise, by our optimiser, in which a learned potential only chooses the next point. Each energy is then a single point with a search for lower electronic states, magnetic ones included. The values in HSE06-D3(BJ), rev-vdW-DF2, RPBE and ωB97M-V are such single points on r²SCAN+rVV10's structures, and not those methods' own minima or saddles. RPBE has no dispersion term, so can put a state that dispersion binds, as it does a large adsorbed molecule, far too high.", "search": "Paths were searched with the potential PET-MAD (PET-MAD-S 1.6, learned from r²SCAN without spin), with D3(BJ) added. From 15 choices of reacting atoms it relaxed 224 poses with the bonds half made, tried to climb from 33 of them to saddles, and drove the bonds from 20 other starts, and found 20 paths, repeats included. The choices were of these sorts: Si goes to a terminal F of the same Al atom; Si goes to a bridging F of the same Al atom; Si goes to a bridging F that isn't bonded to that Al atom. 6 of the lowest paths were then tried in DFT. The record gives one that runs downhill from the gas if there is one, and otherwise the lowest, preferring those without side reactions. Each saddle has a negative curvature in DFT, and was followed down on both sides. A lower path, or another reaction altogether, may exist. Any barrier between the gas and the path's start wasn't searched for in DFT. Where a path's products lie above its saddle, it was ranked mostly by their energy in the potential. The potential also searched for deeper bound states, from about 30 starts in which the ligand had already passed.", "zero_point_terms": "They are harmonic, from the vibrations of 17 atoms at and around the reacting bonds, with all the others held.", "warnings": "The optimiser's points go through the program's interface for dynamics, which can warn of a trajectory's energy whenever the search jumps to an unrelated structure. A real change of electronic state at a given structure shows against its single point, and is then listed as a doubt."}, "known_errors": ["This sort missed our check against the temperatures at which chlorosilanes begin to exchange Cl for F on fluoride powders, which tests only an order. Over 14 cases, the path's highest point over the free reagent in r²SCAN+rVV10 put 16 of 22 like pairs (73%) in the measured order, where the mark was 75% and chance gives 50%. No other reagent or sort of surface was tested. Si(CH₃)₄, which doesn't react, lay above SiCl₄ on 5 of the 5 fluorides that have both values, where the mark was 5 of 6. No single step's measured barrier was found.", "A search with twice the effort and another seed led DFT to a highest saddle or a product over 0.1 eV lower in 8 of 28 repeated cases (by up to 1.19 eV), and to another sort of outcome in 3. On bare oxides alone, it found a lower one in 4 of 7. A finer k-mesh changed 14 cases' energies by 0.003 eV on average (0.4% of their mean size), and by at most 0.01.", "Molecules and crystals passed our check of the changes between like cases, against measured or tabulated enthalpies, which include the vibrations that these energies lack. r²SCAN+rVV10's mean errors, with their shares of the enthalpies' mean size, were 0.17 eV (5%) for 19 sublimations of halides, 0.10 eV (9%) for 13 gaseous dimers and adducts, 0.31 eV (33%) for 9 gas reactions that each exchange two to four F for Cl (half of it from InF₃ alone) and 0.33 eV (35%) for 4 reactions that form gaseous acetylacetonates. In the first two groups its values mostly lie above the enthalpies. On r²SCAN+rVV10's structures the four shares were 4, 8, 50 and 52% in HSE06-D3(BJ); 11, 10, 39 and 46% in rev-vdW-DF2; 43, 42, 41 and 53% in RPBE; 4, 5, 35 and 24% in ωB97M-V.", "Energies are electronic ones, extrapolated to no smearing, with no zero-point, thermal or entropy terms and no spin–orbit coupling. They hold for this slab and coverage, and the slab's size wasn't varied for this case."], "doubts": ["An amorphous surface has many unlike sites, and this is one site of one small model.", "Some of these results are doubtful; see the notes after them."], "reacting_bonds": {"site_and_mechanism": "Si goes to a terminal F of the same Al atom", "bonds_to_form": ["Cl107–Al17", "Si105–F99"], "bonds_to_break": ["Si105–Cl107"], "bonds_free_to_break_or_stay": ["F99–Al17"]}, "outcome": "One saddle was found on the path. Off this path, a larger rise is the leaving molecule's desorption (with any later settling of the surface), after the exchange, from the most strongly bound state that a separate search found.", "values": [{"quantity": "barrier", "definition": "The energy of the saddle less that of the adsorbed complex. The path itself starts 0.64 eV above the latter, and no barrier between those two was calculated.", "eV": {"r²SCAN+rVV10": 1.35, "HSE06-D3(BJ)": 1.42, "rev-vdW-DF2": 1.28, "RPBE": 1.14, "ωB97M-V": 1.35}, "agreement": "The slab's 4 methods with dispersion span 0.14 eV, or 10% of r²SCAN+rVV10's value.", "zero_point_term_to_add_eV": {"r²SCAN+rVV10": -0.02}}, {"quantity": "saddle's energy from the gas", "definition": "The energy of the saddle less that of the reactants apart. It's negative where the saddle lies below the gas's level.", "eV": {"r²SCAN+rVV10": 0.19, "HSE06-D3(BJ)": 0.27, "rev-vdW-DF2": 0.27, "RPBE": 0.94, "ωB97M-V": 0.2}, "agreement": "The slab's 4 methods with dispersion agree on the sign, and span 0.08 eV, or 42% of r²SCAN+rVV10's value. RPBE, without dispersion, has the same sign as r²SCAN+rVV10.", "zero_point_term_to_add_eV": {"r²SCAN+rVV10": 0.02}}, {"quantity": "reverse barrier", "definition": "The energy of the saddle less that of the path's end.", "eV": {"r²SCAN+rVV10": 0.71, "HSE06-D3(BJ)": 0.74, "rev-vdW-DF2": 0.68, "RPBE": 0.64, "ωB97M-V": 0.76}, "agreement": "The slab's 4 methods with dispersion span 0.08 eV, or 11% of r²SCAN+rVV10's value.", "zero_point_term_to_add_eV": {"r²SCAN+rVV10": 0.0}}, {"quantity": "adsorption energy", "definition": "The energy of the adsorbed complex less that of the reactants apart. It's negative where the gas binds, before it reacts. Only places near the reacting sites were searched.", "eV": {"r²SCAN+rVV10": -1.16, "HSE06-D3(BJ)": -1.15, "rev-vdW-DF2": -1.01, "RPBE": -0.21, "ωB97M-V": -1.15}, "agreement": "The slab's 4 methods with dispersion agree on the sign, and span 0.15 eV, or 13% of r²SCAN+rVV10's value. RPBE, without dispersion, has the same sign as r²SCAN+rVV10.", "zero_point_term_to_add_eV": {"r²SCAN+rVV10": 0.04}}, {"quantity": "reaction energy", "definition": "The energy of the products apart less that of the reactants apart. It's negative where the step releases energy. The surface after was relaxed from this path's end, and may not be in its lowest form.", "eV": {"r²SCAN+rVV10": -0.07, "HSE06-D3(BJ)": -0.07, "rev-vdW-DF2": -0.04, "RPBE": -0.01, "ωB97M-V": -0.08}, "agreement": "The slab's 4 methods with dispersion agree on the sign, and span 0.04 eV.", "zero_point_term_to_add_eV": {"r²SCAN+rVV10": -0.01}}, {"quantity": "reaction energy before anything leaves", "definition": "The energy of the path's end less that of the reactants apart.", "eV": {"r²SCAN+rVV10": -0.52, "HSE06-D3(BJ)": -0.47, "rev-vdW-DF2": -0.41, "RPBE": 0.29, "ωB97M-V": -0.56}, "agreement": "The slab's 4 methods with dispersion agree on the sign, and span 0.15 eV, or 29% of r²SCAN+rVV10's value. RPBE, without dispersion, has the opposite sign to r²SCAN+rVV10.", "zero_point_term_to_add_eV": {"r²SCAN+rVV10": 0.02}}, {"quantity": "desorption energy of what leaves", "definition": "The energy of the products apart less that of the path's end. It includes the surface's relaxation afterwards, and no barrier to it was searched for.", "eV": {"r²SCAN+rVV10": 0.46, "HSE06-D3(BJ)": 0.4, "rev-vdW-DF2": 0.37, "RPBE": -0.3, "ωB97M-V": 0.48}, "agreement": "The slab's 4 methods with dispersion agree on the sign, and span 0.11 eV, or 24% of r²SCAN+rVV10's value. RPBE, without dispersion, has the opposite sign to r²SCAN+rVV10.", "zero_point_term_to_add_eV": {"r²SCAN+rVV10": -0.03}}, {"quantity": "energy of the deepest bound state that a separate search found", "definition": "From the reactants apart. The potential proposed it, and DFT relaxed it. The way into it wasn't calculated. In it the exchange is done, and the molecule that is to leave is still adsorbed. It has the bonds Al17–Cl107 2.10, Al19–F99 1.86, F99–Si105 1.71, Si105–H106 1.48, Si105–C108 1.84 and Si105–C112 1.83 Å.", "eV": {"r²SCAN+rVV10": -1.57, "HSE06-D3(BJ)": -1.53, "rev-vdW-DF2": -1.35, "RPBE": -0.62, "ωB97M-V": -1.56}, "agreement": "The slab's 4 methods with dispersion agree on the sign, and span 0.22 eV, or 14% of r²SCAN+rVV10's value. RPBE, without dispersion, has the same sign as r²SCAN+rVV10."}, {"quantity": "rise from that state", "definition": "The energy of the leaving gas and the surface after the step, less that state's. It is the leaving molecule's desorption (with any later settling of the surface), after the exchange, from the most strongly bound state that a separate search found. It matters only if the molecule reaches that state. The other values count from the path's own states.", "eV": {"r²SCAN+rVV10": 1.51, "HSE06-D3(BJ)": 1.46, "rev-vdW-DF2": 1.31, "RPBE": 0.62, "ωB97M-V": 1.48}, "agreement": "The slab's 4 methods with dispersion span 0.20 eV, or 13% of r²SCAN+rVV10's value."}], "rate_constants": {"about": "log₁₀ of rates in s⁻¹ over one saddle at one site, by harmonic transition-state theory. Each takes its method's energies, and r²SCAN+rVV10's quantum vibrations of the atoms that the zero-point terms cover, with those under 50 cm⁻¹ raised to that. The spread is that of the methods with dispersion. It isn't the whole error, since tunnelling, other paths, anharmonic motion and the other atoms' entropy are left out. None is given where a barrier is too low for the theory, or from a molecule that the method binds by under 3kT. They haven't been checked against measurements, and aren't rates of growth or etching.", "tables": [{"of": "From the gas over the saddle. It's for a free site and an ideal gas at 1 Torr, and holds while adsorbed molecules mostly desorb again. None is given where they would mostly fill the site.", "rates": [{"celsius": 150, "log10_per_second": {"r²SCAN+rVV10": null, "HSE06-D3(BJ)": null, "rev-vdW-DF2": -3.9, "RPBE": -11.8, "ωB97M-V": null}}, {"celsius": 250, "log10_per_second": {"r²SCAN+rVV10": -2.3, "HSE06-D3(BJ)": -3.1, "rev-vdW-DF2": -3.1, "RPBE": -9.5, "ωB97M-V": -2.4}, "spread_in_decades": 0.8}, {"celsius": 350, "log10_per_second": {"r²SCAN+rVV10": -1.9, "HSE06-D3(BJ)": -2.5, "rev-vdW-DF2": -2.5, "RPBE": -7.9, "ωB97M-V": -1.9}, "spread_in_decades": 0.6}]}, {"of": "From the adsorbed complex over the saddle. The molecule can desorb instead, so this doesn't rank gases by how readily they react.", "rates": [{"celsius": 150, "log10_per_second": {"r²SCAN+rVV10": -3.6, "HSE06-D3(BJ)": -4.4, "rev-vdW-DF2": -2.7, "RPBE": -1.1, "ωB97M-V": -3.5}, "spread_in_decades": 1.7}, {"celsius": 250, "log10_per_second": {"r²SCAN+rVV10": -0.6, "HSE06-D3(BJ)": -1.2, "rev-vdW-DF2": 0.1, "RPBE": 1.5, "ωB97M-V": -0.5}, "spread_in_decades": 1.3}, {"celsius": 350, "log10_per_second": {"r²SCAN+rVV10": 1.5, "HSE06-D3(BJ)": 1.0, "rev-vdW-DF2": 2.1, "RPBE": 3.2, "ωB97M-V": 1.6}, "spread_in_decades": 1.1}]}, {"of": "Backwards from the path's end over the saddle. The molecule can desorb instead, so this doesn't rank gases by how readily they react.", "rates": [{"celsius": 150, "log10_per_second": {"r²SCAN+rVV10": 3.6, "HSE06-D3(BJ)": 3.2, "rev-vdW-DF2": 4.0, "RPBE": null, "ωB97M-V": 3.0}, "spread_in_decades": 1.0}, {"celsius": 250, "log10_per_second": {"r²SCAN+rVV10": 5.2, "HSE06-D3(BJ)": 4.9, "rev-vdW-DF2": 5.5, "RPBE": null, "ωB97M-V": 4.7}, "spread_in_decades": 0.8}, {"celsius": 350, "log10_per_second": {"r²SCAN+rVV10": 6.3, "HSE06-D3(BJ)": 6.1, "rev-vdW-DF2": 6.6, "RPBE": null, "ωB97M-V": 5.9}, "spread_in_decades": 0.7}]}]}, "notes": ["Where two minima follow each other on the path, the saddle between them wasn't located. They can differ in conformation or in bonding."], "states": {"about": "All of these are r²SCAN+rVV10's, unless a key names another method. An atom's number is its place in the cell, and a bonded neighbour is any atom within about 1.3 times the sum of the covalent radii, which at a saddle can be a mere contact. Energies count from the surface before the step, with any arriving gas far away. An imaginary wavenumber is from DFT's curvature along a direction that the optimiser's model gave, so its size is a lower limit. A slab's gap and edges are those of the whole thin slab at its k-points, surface states and underside included, so they aren't the material's own. Where a molecule has no bound empty level, its LUMO is a state of its box. The dipole is the whole cell's, and is positive where its positive end is on top.", "in_order": [{"state": "the surface before the step", "is": "a minimum", "lengths_Å": {"F99–Al17": 1.64}, "bonded_neighbours_Å": {"Al17": "F99 1.64, F79 1.80, F37 1.80, F102 1.83, F95 1.86", "F99": "Al17 1.64"}, "bader_charges_e": {"Al17": 2.64, "F99": -0.86}, "gap_eV": {"r²SCAN+rVV10": 6.56, "HSE06-D3(BJ)": 7.94}, "band_edges_from_the_vacuum_eV": {"r²SCAN+rVV10": {"highest_filled": -9.36, "lowest_empty": -2.8}, "HSE06-D3(BJ)": {"highest_filled": -10.57, "lowest_empty": -2.63}}, "dipole_e_Å": 0.62}, {"state": "the arriving gas", "is": "a molecule of SiC₂H₇Cl", "lengths_Å": {"Si105–Cl107": 2.07}, "bonded_neighbours_Å": {"Si105": "H106 1.48, C108 1.86, C112 1.86, Cl107 2.07", "Cl107": "Si105 2.07"}, "bader_charges_e": {"Si105": 2.92, "Cl107": -0.8}, "homo_lumo_gap_eV": {"r²SCAN+rVV10": 7.35, "HSE06-D3(BJ)": 7.63}}, {"state": "the adsorbed complex", "is": "a minimum off the path, the lowest that was found with the gas whole, which may lie at another site", "energy_eV": -1.16, "lengths_Å": {"Si105–Cl107": 2.18, "Cl107–Al19": 2.43, "Cl107–F74": 2.89}, "bonded_neighbours_Å": {"Al19": "F40 1.78, F58 1.78, F71 1.78, F27 1.78, F74 1.82, Cl107 2.43", "F74": "Al15 1.81, Al19 1.82", "Si105": "H106 1.47, C108 1.84, C112 1.84, Cl107 2.18", "Cl107": "Si105 2.18, Al19 2.43"}, "bader_charges_e": {"Al19": 2.64, "F74": -0.89, "Si105": 2.89, "Cl107": -0.79, "sum over the atoms from the gas": 0.08}, "gap_eV": {"r²SCAN+rVV10": 6.63, "HSE06-D3(BJ)": 7.47}, "dipole_e_Å": 1.5, "other_bonds_since_the_reactants": "Al19–Cl107 formed"}, {"state": "the path's start", "is": "a minimum", "energy_eV": -0.52, "lengths_Å": {"Cl107–Al17": 4.42, "Si105–F99": 4.63, "Si105–Cl107": 2.06, "F99–Al17": 1.64}}, {"state": "intermediate 1", "is": "a minimum", "energy_eV": -0.25, "lengths_Å": {"Cl107–Al17": 2.63, "Si105–F99": 3.03, "Si105–Cl107": 2.13, "F99–Al17": 1.67}}, {"state": "the saddle", "is": "a saddle", "energy_eV": 0.19, "lengths_Å": {"Cl107–Al17": 2.28, "Si105–F99": 1.98, "Si105–Cl107": 2.43, "F99–Al17": 1.78}, "angles_deg": {"Si105–Cl107–Al17": 87, "F99–Al17–Cl107": 79, "Cl107–Si105–F99": 72, "Al17–F99–Si105": 119}, "imaginary_wavenumber_per_cm": 145, "bonded_neighbours_Å": {"Al17": "F99 1.78, F37 1.80, F79 1.81, F102 1.92, F95 1.93, Cl107 2.28", "F99": "Al17 1.78, Si105 1.98", "Si105": "H106 1.49, C108 1.85, C112 1.86, F99 1.98, Cl107 2.43", "Cl107": "Al17 2.28, Si105 2.43"}, "bader_charges_e": {"Al17": 2.63, "F99": -0.9, "Si105": 2.91, "Cl107": -0.77}, "gap_eV": {"r²SCAN+rVV10": 5.28, "HSE06-D3(BJ)": 6.07}, "dipole_e_Å": 1.16}, {"state": "the path's end", "is": "a minimum", "energy_eV": -0.52, "lengths_Å": {"Cl107–Al17": 2.15, "Si105–F99": 1.69, "Si105–Cl107": 3.49, "F99–Al17": 1.95}, "bonded_neighbours_Å": {"Al17": "F79 1.80, F37 1.81, F95 1.93, F99 1.95, F102 1.99, Cl107 2.15", "F99": "Si105 1.69, Al17 1.95", "Si105": "H106 1.48, F99 1.69, C108 1.83, C112 1.85", "Cl107": "Al17 2.15"}, "bader_charges_e": {"Al17": 2.62, "F99": -0.91, "Si105": 3.0, "Cl107": -0.81}, "gap_eV": {"r²SCAN+rVV10": 5.38, "HSE06-D3(BJ)": 6.24}, "dipole_e_Å": 1.16}, {"state": "the surface after the step", "is": "a minimum", "lengths_Å": {"Cl107–Al17": 2.08}, "bonded_neighbours_Å": {"Al17": "F79 1.80, F37 1.81, F102 1.84, F95 1.86, Cl107 2.08", "Cl107": "Al17 2.08"}, "bader_charges_e": {"Al17": 2.61, "Cl107": -0.81}, "gap_eV": {"r²SCAN+rVV10": 5.68, "HSE06-D3(BJ)": 6.56}, "band_edges_from_the_vacuum_eV": {"r²SCAN+rVV10": {"highest_filled": -8.45, "lowest_empty": -2.77}, "HSE06-D3(BJ)": {"highest_filled": -9.15, "lowest_empty": -2.59}}, "dipole_e_Å": 0.65}, {"state": "the leaving gas", "is": "a molecule of SiC₂H₇F", "lengths_Å": {"Si105–F99": 1.61}, "bonded_neighbours_Å": {"F99": "Si105 1.61", "Si105": "H106 1.49, F99 1.61, C112 1.85, C108 1.85"}, "bader_charges_e": {"F99": -0.88, "Si105": 3.03}, "homo_lumo_gap_eV": {"r²SCAN+rVV10": 7.65, "HSE06-D3(BJ)": 7.99}}]}, "structures": {"about": "Positions in Å of the reacting groups and the atoms that hold them, with the vacuum along +z. The minima and saddles are r²SCAN+rVV10's. The slab is periodic in its plane, so two bonded atoms may be printed a cell apart.", "the path's start": "Al17 8.90 16.93 15.01; F37 7.12 16.93 14.75; F79 10.68 17.06 14.81; F95 8.91 18.78 14.83; F99 8.89 16.35 16.54; F102 8.96 15.65 13.69; Si105 13.20 16.71 18.20; H106 13.99 17.12 19.38; Cl107 12.27 18.39 17.46; C108 14.38 16.15 16.84; H109 13.73 15.69 16.09; H110 14.91 17.05 16.50; H111 15.10 15.40 17.16; C112 11.95 15.40 18.58; H113 12.43 14.49 18.94; H114 11.26 15.75 19.35; H115 11.37 15.15 17.69", "the saddle": "Al17 8.92 16.88 15.13; F37 7.15 16.89 14.78; F79 10.70 17.06 14.87; F95 8.94 18.77 14.76; F99 9.08 15.32 15.97; F102 8.99 15.79 13.55; Si105 9.48 15.32 17.91; H106 9.06 15.78 19.26; Cl107 8.71 17.54 17.30; C108 11.31 15.55 17.74; H109 11.66 15.29 16.74; H110 11.60 16.57 17.98; H111 11.80 14.87 18.44; C112 8.84 13.58 17.86; H113 9.05 13.10 18.82; H114 7.76 13.56 17.71; H115 9.30 12.99 17.06", "the path's end": "Al17 8.92 16.89 15.18; F37 7.16 16.86 14.77; F79 10.69 16.99 14.87; F95 8.96 18.77 14.76; F99 8.98 15.02 15.75; F102 9.00 15.81 13.51; Si105 8.48 13.92 16.93; H106 7.13 14.41 17.28; Cl107 8.78 17.38 17.27; C108 9.70 13.98 18.30; H109 10.69 13.73 17.93; H110 9.72 14.97 18.76; H111 9.43 13.25 19.06; C112 8.43 12.32 16.01; H113 7.98 11.55 16.64; H114 7.82 12.40 15.10; H115 9.43 11.99 15.74", "the deeper bound state": "Al17 8.88 16.94 15.01; Al19 14.76 16.71 14.28; F37 7.11 16.94 14.74; F79 10.66 17.09 14.82; F95 8.90 18.79 14.83; F99 14.68 16.42 16.12; F102 8.96 15.66 13.70; Si105 14.07 16.80 17.66; H106 15.26 17.38 18.30; Cl107 8.88 16.27 17.00; C108 13.59 15.16 18.34; H109 13.19 15.28 19.34; H110 12.82 14.69 17.72; H111 14.45 14.49 18.39; C112 12.70 18.00 17.41; H113 12.35 18.32 18.39; H114 13.01 18.89 16.86; H115 11.85 17.53 16.90"}, "notes_on_the_results": {"doubts": ["The path's start lies 0.64 eV above the adsorbed complex. No path up to it was converged, so a higher saddle may lie there.", "In the adsorbed complex, from which the barrier counts, the gas is bonded to Al19 and not to the reacting site. It binds there by 1.16 eV in r²SCAN+rVV10, so much of that value may be its release, and not the reaction's own barrier."]}, "run_times": ["search for a molecule's low forms with the learned potential OrbMol-v2, 2 runs (11 atoms): 16 s each on 8 vCPUs (AMD EPYC).", "search for the step's paths with the learned potential PET-MAD and D3(BJ) (115 atoms): 3,414 s on 16 vCPUs (AMD EPYC).", "r²SCAN+rVV10 relaxation, with the learned potential PET-MAD choosing the steps, 12 runs (104 to 115 atoms): 37 to 275 s each on 16 vCPUs (AMD EPYC, Intel Xeon).", "r²SCAN+rVV10 single point, with a search for lower electronic states, 16 runs (104 to 115 atoms): 44 to 204 s each on 16 vCPUs (AMD EPYC, AMD EPYC 9755, Intel Xeon).", "r²SCAN+rVV10 relaxation of a molecule in the DFT code, with the learned potential PET-MAD choosing the steps, 3 runs (11 atoms): 23 to 79 s each on 8 vCPUs (AMD EPYC, Intel Xeon).", "r²SCAN+rVV10 single point of a molecule in the DFT code, with a search for lower electronic states, 5 runs (11 atoms): 29 to 82 s each on 8 vCPUs (AMD EPYC, Intel Xeon).", "r²SCAN+rVV10 search for saddles and their ends in the DFT code, with the learned potential PET-MAD choosing the steps (115 atoms): 1,316 s on 16 vCPUs (AMD EPYC).", "rev-vdW-DF2 single point of a molecule in the DFT code, with a search for lower electronic states, 4 runs (11 atoms): 17 to 28 s each on 8 vCPUs (AMD EPYC).", "RPBE single point of a molecule in the DFT code, with a search for lower electronic states, 4 runs (11 atoms): 12 to 21 s each on 8 vCPUs (AMD EPYC, Intel Xeon).", "HSE06-D3(BJ) single point of a molecule in the DFT code, with a search for lower electronic states, 4 runs (11 atoms): 24 to 35 s each on 8 vCPUs (AMD EPYC).", "ωB97M-V single point of a molecule in the DFT code, with a search for lower electronic states, 2 runs (11 atoms): 62 to 90 s each on 8 vCPUs (AMD EPYC).", "rev-vdW-DF2 single point, with a search for lower electronic states, 4 runs (104 to 115 atoms): 31 to 259 s each on 16 vCPUs (AMD EPYC, Intel Xeon).", "RPBE single point, with a search for lower electronic states, 4 runs (104 to 115 atoms): 21 to 60 s each on 16 vCPUs (AMD EPYC, Intel Xeon).", "HSE06-D3(BJ) single point, with a search for lower electronic states (104 atoms): 155 s on 16 vCPUs (AMD EPYC).", "ωB97M-V single point, with a search for lower electronic states (104 atoms): 1,062 s on 16 vCPUs (Intel Xeon).", "rev-vdW-DF2 single points on 4 structures in the DFT code, with a search for lower electronic states (115 atoms): 175 s on 16 vCPUs (Intel Xeon).", "RPBE single points on 4 structures in the DFT code, with a search for lower electronic states (115 atoms): 146 s on 16 vCPUs (AMD EPYC).", "HSE06-D3(BJ) single points on 4 structures in the DFT code, with a search for lower electronic states (115 atoms): 705 s on 16 vCPUs (AMD EPYC).", "ωB97M-V single points on 4 structures in the DFT code, with a search for lower electronic states (115 atoms): 6,713 s on 16 vCPUs (Intel Xeon).", "r²SCAN+rVV10 force constants by finite differences in the DFT code, 5 runs (104 to 115 atoms): 404 to 1,211 s each on 16 vCPUs (AMD EPYC, Intel Xeon).", "r²SCAN+rVV10 force constants by finite differences in the DFT code, 2 runs (11 atoms): 238 to 246 s each on 8 vCPUs (AMD EPYC).", "search for bound states with the learned potential PET-MAD and D3(BJ) (115 atoms): 266 s on 16 vCPUs (Intel Xeon).", "HSE06-D3(BJ) single point, with a search for lower electronic states (115 atoms): 17 s on one H100.", "ωB97M-V single point, with a search for lower electronic states (115 atoms): 30 s on one H100.", "HSE06-D3(BJ) single point, with a search for lower electronic states, 2 runs (104 atoms): 11 to 12 s each on one H200.", "ωB97M-V single point, with a search for lower electronic states, 2 runs (104 atoms): 23 to 33 s each on one H200.", "search for low forms with the learned potential PET-MAD and D3(BJ) (104 atoms): 915 s on 16 vCPUs (AMD EPYC).", "r²SCAN+rVV10 relaxation of a molecule in the DFT code, with the learned potential OrbMol-v2 choosing the steps, 2 runs (11 atoms): 19 to 21 s each on 16 vCPUs (AMD EPYC).", "a run of the DFT code that needed more memory, 2 runs (11 atoms): 24 to 42 s each on 8 vCPUs (AMD EPYC).", "ωB97M-V single point of a molecule in the DFT code, with a search for lower electronic states (11 atoms): 19 s on one H100.", "ωB97M-V single point of a molecule in the DFT code, with a search for lower electronic states (11 atoms): 17 s on one H200."]}